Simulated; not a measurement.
{"formula": "CsNa2VSe4", "space_group": "I-42m", "property": "spin–orbit splittings at the band edges", "method": {"name": "r²SCAN with spin–orbit coupling", "program": "dft", "known_error": "In our tests on 11 semiconductors with no atom heavier than tellurium, r²SCAN's split-off energies were typically 5% under the measured ones (in Carrier and Wei, arXiv:cond-mat/0403409), while its gaps are usually too narrow, and its spin splittings have had only one test against measurement (Sakano et al., arXiv:1205.3005)."}, "notes": ["The bands, and so the gap, were made self-consistent with spin–orbit coupling, with no atom moved.", "Coordinates of k are in the reciprocal axes of the conventional cell.", "The remaining notes are on the crystal's structure and ground state.", "The gap in r²SCAN+rVV10 is typically 20 to 30% too narrow, by our tests."], "structure": {"cell": {"a": 7.45, "c": 8.94}, "sites": [["Cs", "2a", 0, 0, 0], ["Na", "4d", 0, 0.5, 0.25], ["V", "2b", 0, 0, 0.5], ["Se", "8i", 0.1775, 0.1775, 0.3542]], "relaxed_in": "r²SCAN+rVV10", "starting_structure": "a calculated one from the Alexandria database"}, "values": {"r²SCAN_gap_without_the_coupling_eV": 1.28, "r²SCAN_gap_with_the_coupling_eV": 1.22, "valence_top_at": "near k = (0.02, 0.02, 1)", "conduction_bottom_at": "zone-boundary point k = (0, 0, 1)", "valence_split_off_energy_eV": 0.19, "valence_spin_splitting_meV": 8, "valence_spin_splitting_coefficient_α_eV_Å": 0.15, "conduction_spin_splitting_meV": 0, "conduction_spin_splitting_coefficient_α_eV_Å": "under 0.05"}, "ground_state": {"method": "r²SCAN+rVV10", "program": "dft", "energy_above_hull_meV_per_atom": 40, "magnetic_order": "none"}, "notes_on_the_results": {"notes": ["Without the coupling, the valence edge at the zone-boundary point k = (0, 0, 1) has three levels within 22 meV. With it, the second pair of levels there lies 15 meV lower than the first, and the third 197 meV lower. That fits one threefold level which the crystal field has split, with a split-off energy of 189 meV, though the levels' orbitals weren't examined.", "Without the coupling, the conduction edge isn't a threefold level that lies clear of the other bands, so it gets no split-off energy.", "Spins at the valence edge: the band's two branches lie 7.5 meV apart. The edge lies 0.025 Å⁻¹ from the zone-boundary point k = (0, 0, 1), where time reversal makes them meet, and 2.1 meV higher than the band there. Near that point they part by 2αk, with a linear coefficient α of 0.15 eV Å across [0 0 1] and next to nothing along it. The spins turn the opposite way to k as k goes round the point, in Dresselhaus's pattern. Their component along any one axis makes up at most 50% of their squared length, with each direction of k weighted by its splitting squared. Rashba's pattern makes up 0% of the spins' squared length, with the same weights.", "Spins at the conduction edge: the band's two branches lie within 1 meV of each other. Near the zone-boundary point k = (0, 0, 1) they have no splitting that is linear in k, or one with a coefficient under 0.05 eV Å. The fit gives about 0.022, which is too small to be resolved here."]}, "run_times": {"this_property": ["r²SCAN single point, 2 runs (8 atoms): 12 s (45 k-points) and 21 s (192 k-points) on 4 vCPUs (Intel Xeon).", "r²SCAN single point with band energies, 2 runs (8 atoms, 45 k-points): 12 s (bands at 37 k-points) and 13 s (bands at 3 k-points) on 4 vCPUs (Intel Xeon).", "r²SCAN+SOC single point with band energies (8 atoms, 45 k-points, with a search for the band edges over many further k-points): 39 s on 16 vCPUs (Intel Xeon).", "Together these used 14 vCPU-minutes."]}}